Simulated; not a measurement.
{"formula": "Tl4InBr7", "space_group": "C2/m", "property": "relaxed structure and formation energy", "method": {"name": "r²SCAN+rVV10", "program": "our DFT code"}, "notes": ["The values with spin–orbit coupling rest on a further run, with no atom moved. All the others leave it out. In our tests on six compounds, our DFT code and VASP differed by 0.01 eV per atom on average in the coupling's effect on the formation energy.", "The hull is built from a list of measured and predicted phases of these elements, in the same method. Most of those were relaxed by a learned potential and then loosely by DFT, which in a few left the potential's cell as it was.", "Without spin–orbit coupling, which lowers free atoms of Tl, Pb, Bi and Po, the cohesive energy is too high.", "A label such as Tl1 counts that element's sites, in the structure's order.", "The formation energy is relative to hcp Tl, fcc In and solid Br₂.", "Our list of phases has no other structure of this formula, so none was compared.", "Without spin–orbit coupling, the gap in r²SCAN+rVV10 of a halide of Tl or Pb is typically about 10% too narrow."], "caution": "Some of these results are doubtful; see the notes after them.", "structure": {"cell": {"a": 15.652, "b": 5.52, "c": 10.917, "beta": 119.58}, "sites": [["Tl", "4i", 0.273, 0, 0.6814], ["Tl", "4i", 0.4295, 0, 0.2452], ["In", "2a", 0, 0, 0], ["Br", "2b", 0, 0.5, 0], ["Br", "4i", 0.068, 0, 0.2749], ["Br", "4i", 0.1785, 0, 1.0361], ["Br", "4i", 0.3548, 0, 0.4665]], "relaxed_in": "r²SCAN+rVV10", "before_relaxation": {"source": "a calculated one from the Alexandria database", "space_group": "C2/m", "cell": {"a": 16.597, "b": 5.551, "c": 10.997, "beta": 106.67}, "sites": [["Tl", "4i", 0.2516, 0, 0.6787], ["Tl", "4i", 0.4776, 0, 0.2894], ["In", "2a", 0, 0, 0], ["Br", "2b", 0, 0.5, 0], ["Br", "4i", 0.1137, 0, 0.228], ["Br", "4i", 0.1209, 0, 0.879], ["Br", "4i", 0.3489, 0, 0.463]]}}, "values": {"formation_energy_eV_per_atom": -0.934, "energy_above_hull_meV_per_atom": 55, "cohesive_energy_eV_per_atom": 2.8, "band_gap_eV": 2.16, "gap_is_direct": false, "least_direct_gap_eV": 2.18, "density_g_per_cm3": 6.04, "volume_Å3_per_atom": 34.18, "magnetic_order": "none", "formation_energy_with_spin_orbit_eV_per_atom": -0.874, "band_gap_with_spin_orbit_eV": 2.13, "least_direct_gap_with_spin_orbit_eV": 2.15, "dimensions_of_bonding": 3, "is_polar": false, "nearest_neighbours_Å": {"In–Br": 2.62, "Tl–Br": 3.16}, "neighbours": {"Tl1": "6 Br at 3.18 to 3.59 Å [3 more Br at 3.92 to 3.99 Å]", "Tl2": "6 Br at 3.16 to 3.43 Å [2 more Br at 3.84 Å]", "In": "6 Br (2 at 2.62, 2 at 2.64 and 2 at 2.76 Å) [InBr₆ octahedron]", "Br1": "2 In at 2.76 Å (180° apart) and 4 Tl (2 at 3.36 and 2 at 3.54 Å)", "Br2": "1 In at 2.64 Å and 4 Tl (2 at 3.42 and 2 at 3.59 Å)", "Br3": "1 In at 2.62 Å and 1 Tl at 3.43 Å (In–Br–Tl 152°)", "Br4": "5 Tl at 3.16 to 3.32 Å"}, "lowest_mixture_of_other_formulas": [{"formula": "Tl3InBr6", "space_group": "P4_2/m", "share_of_atoms": 0.833, "formation_energy_eV_per_atom": -0.996, "structure_is_by_analogy": true}, {"formula": "TlBr", "space_group": "Pm-3m", "share_of_atoms": 0.167, "formation_energy_eV_per_atom": -0.954, "structure_is_from": "the Materials Project"}], "energy_above_that_mixture_meV_per_atom": 55}, "notes_on_the_results": {"notes": ["DFT reaches this structure both by itself and after a learned potential has taken the relaxation's first steps. No distortion of lower symmetry was looked for, except any that an order of spins or orbitals brings, so the crystal may be unstable against one.", "The crystal's relaxation moved far from the starting structure.", "Through its 6 Br, Tl1 shares a face with 1 Tl, edges with 4 Tl and 2 In, and corners with 9 Tl (Tl–Br–Tl 89 to 180°). Through its 6 Br, Tl2 shares a face with 1 Tl, edges with 1 Tl and 2 In, and corners with 11 Tl (Tl–Br–Tl 89 to 180°) and 1 In. Through its 6 Br, In shares edges with 8 Tl, and corners with 2 Tl and 2 In (In–Br–In 180°).", "No moments survive from a start with parallel spins.", "The band gap is indirect, from a point near k = (0.2, 0, 0.12) to Γ. At their nearest, the two edges' k-points lie 0.15 Å⁻¹ apart. The least direct gap lies at Γ. Here k is in the reciprocal axes of the conventional cell."], "on_the_method": {"known_error": "On compounds with a large volume per atom in our tests, it missed measured formation enthalpies by 0.06 eV per atom and volumes by 1.7% on average. Its competing phases and elements may have used any of our builds. Put on one zero, their energies agreed within 0.13 meV per atom in nine of ten, but about one magnetic run in fifty ended in another state."}}, "run_times": {"relaxation_and_ground_state": ["The learned potential PET-MAD, first guess at the structure, which DFT may not use (12 atoms): 14 s on 4 vCPUs (AMD EPYC).", "Our DFT code, r²SCAN+rVV10 single point, 3 runs (12 atoms): from 9 s (24 k-points) to 27 s (24 k-points, spin-polarised) on 4 vCPUs (Intel Xeon), summing to 60 s.", "Our DFT code, r²SCAN+rVV10 relaxation, 4 runs (12 atoms): from 6 s (108 k-points, 2 steps) to 15 s (24 k-points, 8 steps) on 16 vCPUs, summing to 45 s.", "Our DFT code, r²SCAN+rVV10 single point with band energies (12 atoms, 30 k-points, bands at 63 k-points): 9 s on 16 vCPUs (Intel Xeon).", "Our DFT code, r²SCAN+rVV10 single point with band energies, 3 runs (12 atoms, 30 k-points): from 10 s to 11 s (both of those: bands at 10 k-points) on 4 vCPUs (Intel Xeon), summing to 32 s.", "Our DFT code, r²SCAN+rVV10+SOC single point with band energies (12 atoms, 24 k-points, bands at 13 k-points): 8 s on 16 vCPUs (AMD EPYC).", "Together these used 24 vCPU-minutes."]}}